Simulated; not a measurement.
{"formula": "LaZnSnH", "space_group": "P4/nmm", "property": "relaxed structure and formation energy", "method": {"name": "r²SCAN", "program": "dft", "known_error": "On compounds other than oxides and halides in our tests, it missed measured formation enthalpies by 0.06 eV per atom and volumes by 1.6% on average. Its competing phases and elements may have used any of our builds. Put on one zero, their energies agreed within 0.13 meV per atom in nine of ten, but about one magnetic run in fifty ended in another state."}, "notes": ["A learned potential took the relaxation's first steps, and DFT finished it. No distortion of lower symmetry was looked for, except any that an order of spins or orbitals brings, so the crystal may be unstable against one.", "The values with spin–orbit coupling rest on a further run, with no atom moved. All the others leave it out.", "The hull is built from a list of measured and predicted phases of these elements, in the same method. Most of those were relaxed by a learned potential and then loosely by DFT, which in a few left the potential's cell as it was.", "The states at the Fermi level are averaged over about 0.1 eV.", "The formation energy leaves out zero-point energy, which matters with so much hydrogen.", "Our list of phases has no other structure of this formula, so none was compared."], "values": {"formation_energy_eV_per_atom": -0.658, "energy_above_hull_meV_per_atom": 0, "cohesive_energy_eV_per_atom": 3.41, "band_gap_eV": 0.0, "states_at_fermi_level_per_eV_per_atom": 0.08, "unenhanced_sommerfeld_coefficient_mJ_per_K2_per_mol_of_atoms": 0.2, "density_g_per_cm3": 6.94, "volume_Å3_per_atom": 19.38, "magnetic_order": "none", "formation_energy_with_spin_orbit_eV_per_atom": -0.66, "band_gap_with_spin_orbit_eV": 0.0, "states_at_fermi_level_with_spin_orbit_per_eV_per_atom": 0.08, "dimensions_of_bonding": 3, "is_polar": false, "nearest_neighbours_Å": {"La–H": 2.52, "Zn–Sn": 2.74}, "neighbours": {"La": "4 H at 2.52 Å, 5 Sn (4 at 3.33 and 1 at 3.54 Å), 4 Zn at 3.53 Å and 4 La at 3.95 Å", "Zn": "4 Sn at 2.74 Å, 4 Zn at 3.13 Å and 4 La at 3.53 Å", "Sn": "4 Zn at 2.74 Å and 5 La (4 at 3.33 and 1 at 3.54 Å)", "H": "4 La at 2.52 Å [HLa₄ tetrahedron, angles 103 to 123°]"}, "lowest_mixture_of_other_formulas": [{"formula": "LaSnH", "space_group": "Cmcm", "share_of_atoms": 0.663, "formation_energy_eV_per_atom": -0.83, "structure_is_from": "Alexandria"}, {"formula": "LaZn13", "space_group": "Fm-3c", "share_of_atoms": 0.269, "formation_energy_eV_per_atom": -0.249, "structure_is_from": "the Materials Project"}, {"formula": "LaH3", "space_group": "P6_3cm", "share_of_atoms": 0.038, "formation_energy_eV_per_atom": -0.683, "structure_is_by_analogy": true}, {"formula": "Sn", "share_of_atoms": 0.029}], "energy_above_that_mixture_meV_per_atom": -15}, "structure": {"origin_choice": 2, "cell": {"a": 4.433, "c": 7.889}, "sites": [["La", "2c", 0.25, 0.25, 0.3475], ["Zn", "2a", 0.75, 0.25, 0], ["Sn", "2c", 0.25, 0.25, 0.7967], ["H", "2b", 0.75, 0.25, 0.5]], "relaxed_in": "r²SCAN", "before_relaxation": {"source": "a guess, made by putting other elements into another crystal's structure, and relaxing or resizing it with learned potentials", "space_group": "P4/nmm", "origin_choice": 2, "cell": {"a": 4.446, "c": 7.842}, "sites": [["La", "2c", 0.25, 0.25, 0.3487], ["Zn", "2a", 0.75, 0.25, 0], ["Sn", "2c", 0.25, 0.25, 0.7965], ["H", "2b", 0.75, 0.25, 0.5]]}}, "notes_on_the_results": {"notes": ["Through its 4 H, La shares edges with 4 La, and corners with 4 La (La–H–La 123°). That count leaves out Zn and Sn.", "The formation energy is relative to double hcp La, hcp Zn, grey Sn and H₂ molecules.", "The relaxed crystal is itself among the listed phases, one built by analogy with a form of LaMgSnH.", "No lower state came from starting with parallel spins.", "It has no gap, as the valence and conduction bands overlap, by at least 0.67 eV.", "With spin–orbit coupling it has no gap, as the valence and conduction bands overlap by at least 0.80 eV. Without it there is none, as they overlap by at least 0.67 eV. The two overlaps come from different k-points, so a change in them needn't all be the coupling's."]}, "run_times": {"relaxation_and_ground_state": ["The learned potential PET-MAD, first guess at the structure, which DFT may not use (8 atoms): 8 s on 4 vCPUs (Intel Xeon).", "r²SCAN single point, 5 runs (8 atoms): from 9 s (192 k-points, light settings) to 19 s (576 k-points) on 4 vCPUs (Intel Xeon), summing to 68 s.", "r²SCAN relaxation (8 atoms, 294 k-points, 5 steps): 36 s on 4 vCPUs (Intel Xeon).", "r²SCAN single point with band energies, 2 runs (8 atoms, 294 k-points): 10 s (bands at 160 k-points) and 14 s (bands at 420 k-points) on 16 vCPUs (Intel Xeon).", "r²SCAN single point with band energies, 2 runs (8 atoms, 294 k-points): 11 s (bands at 13 k-points) and 14 s (bands at 22 k-points) on 4 vCPUs (Intel Xeon).", "r²SCAN single point with density of states (8 atoms, 128 k-points, 1,024-point k-mesh for the density of states): 24 s on 4 vCPUs (Intel Xeon).", "r²SCAN+SOC single point with density of states (8 atoms, 128 k-points, 1,024-point k-mesh for the density of states): 7 s on 16 vCPUs (AMD EPYC).", "r²SCAN+SOC single point with band energies (8 atoms, 128 k-points, bands at 12 k-points): 14 s on 16 vCPUs (Intel Xeon).", "Together these used 23 vCPU-minutes."]}}